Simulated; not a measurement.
{"formula": "NiS2", "space_group": "Pa-3", "property": "the elastic constants, and the bulk, shear and Young's moduli", "method": {"name": "small strains, starting from the crystal as relaxed in revTPSS", "program": "VASP 6.6.1", "run_in": "revTPSS", "as_run": ["VASP strained the relaxed crystal, in revTPSS."], "in_general": "The cell is strained slightly along each independent direction, its atoms are relaxed, and the elastic constants are read from the stresses, in the ground state's own method and magnetic order. The moduli are Hill's means for a dense polycrystal at 0 K. They say how a perfect crystal gives at first, and nothing of when it yields or breaks. Our DFT code, VASP or ABINIT gives the forces and stresses, and our own scripts fit the constants to them. Outside our DFT code they also relax the atoms, and they correct VASP's stress for its cutoff.", "caveats": ["The ground state's runs didn't search the filling of the open d or f shell, so a state of lower energy, perhaps with a gap, may have been missed."]}, "notes": ["VASP strained the relaxed crystal, in revTPSS."], "caution": "Some of these results are doubtful; see the notes after them.", "structure": {"cell": {"a": 5.614}, "sites": [["Ni", "4a", 0, 0, 0], ["S", "8c", 0.3924, 0.3924, 0.3924]], "relaxed_in": "revTPSS", "starting_structure": "a measured one from the Crystallography Open Database"}, "values": {"bulk_modulus_in_GPa": null, "shear_modulus_in_GPa": null, "Young's_modulus_in_GPa": null}, "notes_on_the_results": {"notes": ["Stiffness: no reliable result. A strained cell lies 1.7 meV per atom lower than it would if its stress were linear in the strain, so the stresses give no reliable elastic constants. That can happen where a strain lets an open shell's orbitals or spins settle into another state, or where the crystal is near an instability.", "A linear fit to the stresses all the same gives, in GPa, C₁₁ = 180, C₁₂ = 52.9, C₄₄ = 61.4 (atoms relaxed under strains of about 2%, averaged over magnetic domains). Hill's mean of those gives a bulk modulus of 95.4 GPa and a shear modulus of 62.4 GPa. These numbers may be far off, and don't count as results."]}, "run_times": {"this_calculation": ["The learned potential PET-OMat, finite-difference Hessian to precondition DFT's relaxation, 7 runs (12 atoms): 10 to 14 s each on 4 vCPUs (Intel Xeon), summing to 83 s.", "VASP, revTPSS relaxation in a fixed cell for the elastic constants, 7 runs (12 atoms, 1,210 k-points, spin-polarised): from 25 min (2 steps) to 3.4 h (4 steps) on 32 vCPUs, summing to 11 h.", "Together these used 339 vCPU-hours."]}}